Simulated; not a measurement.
{"formula": "RbKAgAs", "space_group": "Ama2", "property": "band gap", "method": {"name": "HSE06, without phonons or spin–orbit coupling, but for the values that name the coupling", "program": "dft", "known_error": "In our tests on 80 compounds of Cu or Ag, HSE06 missed the measured gap by 0.35 eV on average, and was usually too narrow."}, "notes": ["Coordinates of k are in the reciprocal axes of the conventional cell."], "structure": {"cell": {"a": 6.051, "b": 7.967, "c": 10.158}, "sites": [["Rb", "4b", 0.25, 0.142, 0], ["K", "4b", 0.25, 0.1434, 0.3415], ["Ag", "4a", 0, 0, 0.6728], ["As", "4b", 0.25, 0.2553, 0.6689]], "relaxed_in": "r²SCAN+rVV10", "starting_structure": "a calculated one from the Open Quantum Materials Database"}, "values": {"band_gap_eV": 1.85, "gap_type": "indirect", "valence_top_at": "zone-boundary point k = (0, 0, 1)", "conduction_bottom_at": "Γ", "least_direct_gap_eV": 1.91, "least_direct_gap_at": "Γ", "band_gap_with_spin_orbit_eV": 1.83}, "ground_state": {"method": "r²SCAN+rVV10", "program": "dft", "energy_above_hull_meV_per_atom": 6, "band_gap_eV": 1.5, "magnetic_order": "none"}, "notes_on_the_results": {"notes": ["The gap with spin–orbit coupling is HSE06's, less the 0.02 eV that the coupling takes from the gap in r²SCAN on this structure."]}, "run_times": {"this_property": ["HSE06 single point with band energies (8 atoms, 105 k-points, bands at 5 k-points): 49 s on 16 vCPUs (Intel Xeon).", "r²SCAN single point, 2 runs (8 atoms): 11 s (36 k-points) and 19 s (150 k-points) on 4 vCPUs (Intel Xeon).", "r²SCAN single point with band energies, 2 runs (8 atoms, 36 k-points): 12 s (bands at 8 k-points) and 21 s (bands at 71 k-points) on 4 vCPUs (Intel Xeon).", "r²SCAN+SOC single point with band energies (8 atoms, 36 k-points, with a search for the band edges over many further k-points): 50 s on 16 vCPUs (Intel Xeon).", "Together these used 31 vCPU-minutes.", "Of these, the runs added for a study of the band edges with spin–orbit coupling (methods run: r²SCAN, r²SCAN+SOC) used 18 vCPU-minutes.", "A calculation may also rest on runs that weren't added for it."]}}